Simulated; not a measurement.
{"formula": "Mn11Ta4O21", "space_group": "P-3c1", "property": "refractive index and optical absorption", "method": {"name": "r²SCAN+U by independent particles, moved to HSE06's gap, without excitons, local fields, phonons or spin–orbit coupling", "program": "dft", "known_error": "We have no test on magnets, and in our tests on 54 other crystals with direct gaps over 1.2 eV, it missed the refractive index measured below the gap by 3% on average."}, "notes": ["In a magnet one shift for all transitions is crude, and those within an ion's own shell, which colour many such crystals, are missing.", "The onsets share the error of HSE06's gap. In our tests on 44 magnetic insulators of 3d metals, HSE06 missed the measured gap, mostly an edge of absorption, by 0.7 eV on average, and was usually too wide.", "The remaining notes are on the crystal's structure and ground state.", "In our tests on oxides of divalent Mn or Ni, the gap in r²SCAN with a U was mostly too narrow, by up to 1.8 eV.", "r²SCAN+U can choose the wrong magnetic order, or give one to a crystal that really has none."], "structure": {"cell": {"a": 5.374, "c": 33.974}, "sites": [["Mn", "2b", 0, 0, 0], ["Mn", "4c", 0, 0, 0.088], ["Mn", "4d", "1/3", "2/3", 0.0201], ["Mn", "4d", "1/3", "2/3", 0.1348], ["Mn", "4d", "1/3", "2/3", 0.2264], ["Mn", "4d", "1/3", "2/3", 0.3427], ["Ta", "4c", 0, 0, 0.2051], ["Ta", "4d", "1/3", "2/3", 0.429], ["O", "6f", 0.2771, 0, 0.25], ["O", "12g", 0.0314, 0.3335, 0.6809], ["O", "12g", 0.0356, 0.3802, 0.3932], ["O", "12g", 0.0461, 0.351, 0.9634]], "relaxed_in": "r²SCAN+U (U = 1.7 eV on Mn)", "starting_structure": "a calculated one from the Materials Project"}, "values": {"refractive_index_at_long_wavelengths": 2.08, "electronic_permittivity": 4.32, "refractive_index_at_589_nm": 2.14, "refractive_index_at_589_nm_by_polarisation": {"across c": 2.15, "along c": 2.12}, "birefringence_at_long_wavelengths": 0.027, "birefringence_at_589_nm": 0.03, "abbe_number": 25, "onset_of_direct_absorption_at_1_per_μm_eV": 4.17, "onset_above_band_gap_eV": 0.39, "onset_of_direct_absorption_at_10_per_μm_eV": 4.55, "direct_absorption_at_589_nm_per_μm": 0, "efficiency_of_an_ideal_solar_cell_0.5_μm_thick_by_direct_absorption_percent": 0.0}, "ground_state": {"method": "r²SCAN+U", "program": "dft", "energy_above_hull_meV_per_atom": 12, "magnetic_order": "antiferromagnetic"}, "notes_on_the_results": {"notes": ["Every transition is moved up by 0.94 eV, which makes the least direct gap 4.02 eV, as in HSE06. The band gap in HSE06 is 3.78 eV, and without phonons nothing is absorbed between the two.", "The transition across r²SCAN+U's least direct gap, at Γ, is forbidden or nearly so: its Kane energy 2|p|²/m is under 0.01 eV. The first transition at that point whose mean Kane energy is 1 eV or more lies 0.68 eV higher.", "The polarisations' onsets lie close together: their spread, from where one reaches 1 per μm to where all do, is 0.04 eV.", "Up to 11 eV, the mean ε₂, smoothed by 0.1 eV, has peaks of 3.7 at 5.1 eV, 4.6 at 7.5 eV and 4.5 at 8.6 eV."]}, "run_times": {"this_property": ["HSE06 single point with band energies (72 atoms, 9 k-points, bands at 3 k-points, spin-polarised): 2.0 min on 32 vCPUs (AMD EPYC).", "r²SCAN+U single point with independent-particle optics (72 atoms, 98 k-points, 685 bands, k·p interpolation between the k-points, spin-polarised): 7.8 min on 16 vCPUs (AMD EPYC).", "r²SCAN+U single point with independent-particle optics (72 atoms, 98 k-points, 1 k-point for the optics, 256 empty bands, spin-polarised): 9.8 min on 16 vCPUs (AMD EPYC).", "Together these used 5.8 vCPU-hours."]}}